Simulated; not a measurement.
{"formula": "Sc2Ag12Al7", "space_group": "P-3", "property": "relaxed structure and formation energy", "method": {"name": "r²SCAN", "program": "dft", "known_error": "On alloys and other crystals with few anions or none in our tests, it missed measured formation enthalpies by 0.05 eV per atom and volumes by 1.5% on average. Its competing phases and elements may have used any of our builds. Put on one zero, their energies agreed within 0.13 meV per atom in nine of ten, but about one magnetic run in fifty ended in another state."}, "notes": ["A learned potential took the relaxation's first steps, and DFT finished it. No distortion of lower symmetry was looked for, except any that an order of spins or orbitals brings, so the crystal may be unstable against one.", "The hull is built from a list of measured and predicted phases of these elements, in the same method. Most of those were relaxed by a learned potential and then loosely by DFT, which in a few left the potential's cell as it was.", "In our tests the cohesive energies of 22 transition metals missed by 0.4 eV per atom on average, and a compound carries its elements' errors in proportion.", "The states at the Fermi level are averaged over about 0.1 eV.", "A label such as Ag1 counts that element's sites, in the structure's order.", "The formation energy is relative to hcp Sc (ferromagnetic in r²SCAN, unlike the real metal; the moments lower that metal by about 40 meV per Sc atom), fcc Ag and fcc Al.", "Our list of phases has no other structure of this formula, so none was compared."], "values": {"formation_energy_eV_per_atom": -0.139, "energy_above_hull_meV_per_atom": 59, "cohesive_energy_eV_per_atom": 3.36, "band_gap_eV": 0.0, "states_at_fermi_level_per_eV_per_atom": 0.35, "unenhanced_sommerfeld_coefficient_mJ_per_K2_per_mol_of_atoms": 0.84, "density_g_per_cm3": 7.25, "volume_Å3_per_atom": 17.16, "magnetic_order": "none", "dimensions_of_bonding": 3, "is_polar": false, "nearest_neighbours_Å": {"Ag–Al": 2.65, "Sc–Al": 3.03}, "neighbours": {"Sc": "6 Al at 3.03 Å, 2 Sc at 3.05 Å and 6 Ag (3 at 3.08 and 3 at 3.10 Å)", "Ag1": "4 Al (1 at 2.66, 1 at 2.76 and 2 at 2.77 Å) and 8 Ag at 2.93 to 3.05 Å", "Ag2": "4 Al at 2.65 to 2.80 Å, 6 Ag (3 at 2.93, 1 at 2.95 and 2 at 3.05 Å) and 2 Sc at 3.08 and 3.10 Å [anticuboctahedron]", "Al1": "6 Ag at 2.66 Å and 2 Al at 3.05 Å", "Al2": "7 Ag at 2.65 to 2.80 Å, 2 Sc at 3.03 Å and 2 Al at 3.05 Å"}, "lowest_mixture_of_other_formulas": [{"formula": "Ag4Al", "space_group": "P2_13", "share_of_atoms": 0.619, "formation_energy_eV_per_atom": -0.062, "structure_is_by_analogy": true}, {"formula": "ScAl3", "space_group": "Pm-3m", "share_of_atoms": 0.229, "formation_energy_eV_per_atom": -0.481, "structure_is_from": "the Materials Project"}, {"formula": "ScAg2Al", "space_group": "Fm-3m", "share_of_atoms": 0.152, "formation_energy_eV_per_atom": -0.327, "structure_is_from": "the Materials Project"}], "energy_above_that_mixture_meV_per_atom": 59}, "structure": {"cell": {"a": 11.684, "c": 3.049}, "sites": [["Sc", "2d", "1/3", "2/3", 0.2552], ["Ag", "6g", 0.0772, 0.2452, 0.2578], ["Ag", "6g", 0.0838, 0.4633, 0.7501], ["Al", "1a", 0, 0, 0], ["Al", "6g", 0.135, 0.7112, 0.7562]], "relaxed_in": "r²SCAN", "before_relaxation": {"source": "a calculated one from the Alexandria database", "space_group": "P-3", "cell": {"a": 11.798, "c": 3.069}, "sites": [["Sc", "2d", "1/3", "2/3", 0.2547], ["Ag", "6g", 0.0767, 0.2455, 0.2572], ["Ag", "6g", 0.0844, 0.464, 0.7508], ["Al", "1a", 0, 0, 0], ["Al", "6g", 0.1355, 0.7111, 0.7561]]}}, "notes_on_the_results": {"notes": ["No lower state came from starting with parallel or opposed spins."]}, "run_times": {"relaxation_and_ground_state": ["The learned potential PET-MAD, first guess at the structure, which DFT may not use (21 atoms): 11 s on 4 vCPUs (AMD EPYC).", "r²SCAN single point, 2 runs (21 atoms): 28 s (90 k-points, light settings) and 50 s (32 k-points, spin-polarised) on 4 vCPUs (Intel Xeon).", "r²SCAN single point, 9 runs: from 10 s (21 atoms, 144 k-points, light settings) to 2.0 min (42 atoms, 72 k-points, spin-polarised, light settings) on 16 vCPUs, summing to 5.0 min.", "r²SCAN relaxation (21 atoms, 144 k-points, 5 steps): 18 s on 16 vCPUs (Intel Xeon).", "r²SCAN single point with band energies (21 atoms, 120 k-points, bands at 132 k-points): 33 s on 16 vCPUs (Intel Xeon).", "Together these used 99 vCPU-minutes."]}}